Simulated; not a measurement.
{"formula": "Sr2FeIr", "space_group": "R3m", "property": "plasma frequency and Fermi velocity", "method": {"name": "r²SCAN+rVV10", "program": "The DFT code and BoltzTraP2 26.3.1", "known_error": "In our tests on 28 metals, its plasma frequencies missed the measured ones by 13% in the median and were mostly too high, most of all in the magnets Fe and FeSn, at 1.7 and 2.6 times the measured."}, "notes": ["BoltzTraP2 interpolated the bands from 2414 irreducible k-points. The sums over the Fermi surface are at 300 K, without spin–orbit coupling, averaged over magnetic domains. The plasma frequency is Drude's, unscreened. All electrons are taken to have one mean free path λ, which isn't calculated. Correlations that make electrons heavier are left out.", "These are the figures of the magnetic order that is given, and can change much with that order.", "The remaining notes are on the crystal's structure and ground state.", "r²SCAN puts the magnetic metals Cr, Fe and Co too low in energy beside many of their compounds, so one that has been made can seem unstable, most of all where that element is among its competing phases.", "r²SCAN+rVV10 can give a metal moments that are too large, or that the real one lacks, and can choose the wrong order."], "caution": "The crystal's structure or ground state is in some doubt; see the notes after the results.", "structure": {"cell": {"a": 4.193, "c": 24.615}, "sites": [["Sr", "3a", 0, 0, 0], ["Sr", "3a", 0, 0, 0.1714], ["Fe", "3a", 0, 0, 0.4186], ["Ir", "3a", 0, 0, 0.7528]], "relaxed_in": "r²SCAN+rVV10", "starting_structure": "a calculated one from the Alexandria database"}, "values": {"plasma_frequency_eV": 1.87, "rms_fermi_velocity_1e5_m_per_s": 2.76, "resistivity_times_mean_free_path_1e-16_ohm_m2": 42.3, "lowest_plasma_frequency_eV": 1.85, "highest_plasma_frequency_eV": 1.88, "resistivity_times_mean_free_path_along_best_axis_1e-16_ohm_m2": 41.8, "resistivity_times_mean_free_path_along_worst_axis_1e-16_ohm_m2": 43.4}, "ground_state": {"method": "r²SCAN+rVV10", "program": "dft", "energy_above_hull_meV_per_atom": 67, "magnetic_order": "antiferromagnetic"}, "notes_on_the_results": {"notes": ["The plasma frequency is 1.88 eV in the ab plane and 1.85 along c, with a root mean square of 1.87. On their own k-mesh, these sums have 0.55 states per eV and atom at the Fermi level.", "The resistivity times λ is 41.8 × 10⁻¹⁶ Ω m² in the ab plane and 43.4 along c, with a harmonic mean of 42.3.", "The remaining notes are on the crystal's structure and ground state.", "A non-collinear magnetic order, of which none was calculated, is likely to be lower.", "In its magnetic order, a distortion strains the crystal by up to 2.9% and shifts atoms by up to 0.10 Å, which is averaged out in the structure that is given."]}, "run_times": {"this_property": ["r²SCAN+rVV10 single point with band energies, 15 runs (16 atoms, 192 k-points, spin-polarised): from 95 s (bands at 137 k-points) to 6.5 min (bands at 320 k-points) on 16 vCPUs, summing to 48 min.", "BoltzTraP2, band interpolation and Boltzmann transport, 5 runs (16 atoms, 16 bands): from 3 s (46 irreducible k-points) to 31 s (2,414 irreducible k-points) on 4 vCPUs (AMD EPYC), summing to 46 s.", "Together these used 13 vCPU-hours."]}}